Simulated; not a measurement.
{"formula": "Tl3Zn2Cl2F5", "space_group": "I4/mmm", "property": "spin–orbit splittings at the band edges", "method": {"name": "r²SCAN with spin–orbit coupling", "program": "dft", "known_error": "In our tests on 11 semiconductors with no atom heavier than tellurium, r²SCAN's split-off energies were typically 5% under the measured ones (in Carrier and Wei, arXiv:cond-mat/0403409), while its gaps are usually too narrow, and its spin splittings have had only one test against measurement (Sakano et al., arXiv:1205.3005)."}, "notes": ["The bands, and so the gap, were made self-consistent with spin–orbit coupling, with no atom moved.", "The crystal has an inversion, which with time reversal keeps every level twofold, so no band's spins are split.", "Coordinates of k are in the reciprocal axes of the conventional cell.", "The remaining notes are on the crystal's structure and ground state.", "Without spin–orbit coupling, the gap in r²SCAN+rVV10 of a halide of Tl or Pb is typically about 10% too narrow.", "With spin–orbit coupling a gap in r²SCAN+rVV10 is usually too narrow, so it needn't be nearer the real one than the gap without."], "caution": "The crystal's structure or ground state is in some doubt; see the notes after the results.", "values": {"r²SCAN_gap_without_the_coupling_eV": 3.12, "r²SCAN_gap_with_the_coupling_eV": 2.98, "valence_top_at": "near k = (0.49, 0, 0)", "conduction_bottom_at": "Γ", "valence_spin_splitting_meV": 0, "valence_spin_splitting_coefficient_α_eV_Å": 0, "conduction_spin_splitting_meV": 0, "conduction_spin_splitting_coefficient_α_eV_Å": 0}, "structure": {"cell": {"a": 4.273, "c": 23.179}, "sites": [["Tl", "2a", 0, 0, 0], ["Tl", "4e", 0, 0, 0.1686], ["Zn", "4e", 0, 0, 0.4144], ["Cl", "4e", 0, 0, 0.3117], ["F", "2b", 0, 0, 0.5], ["F", "8g", 0, 0.5, 0.0838]], "relaxed_in": "r²SCAN+rVV10", "starting_structure": "a calculated one from the Alexandria database"}, "ground_state": {"method": "r²SCAN+rVV10", "program": "dft", "energy_above_hull_meV_per_atom": 37, "magnetic_order": "none"}, "notes_on_the_results": {"notes": ["Without the coupling, neither edge is a threefold level that lies clear of the other bands, so no split-off energy is given.", "The remaining notes are on the crystal's structure and ground state.", "The crystal's strongest bonds, judged by their lengths, formed layers before its relaxation, and now form a three-dimensional network."]}, "run_times": {"this_property": ["r²SCAN single point, 2 runs (12 atoms): 8 s (49 k-points) and 14 s (243 k-points) on 4 vCPUs (Intel Xeon).", "r²SCAN single point with band energies, 3 runs (12 atoms, 49 k-points): from 11 s (bands at 20 k-points) to 32 s (bands at 47 k-points) on 4 vCPUs (Intel Xeon), summing to 58 s.", "r²SCAN+SOC single point with band energies (12 atoms, 49 k-points, with a search for the band edges over many further k-points): 22 s on 16 vCPUs (Intel Xeon).", "Together these used 11 vCPU-minutes."]}}